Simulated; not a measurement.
{"formula": "Sr4Pd3Ga", "space_group": "Pmm2", "property": "electric field gradients and quadrupole couplings", "method": {"name": "r²SCAN", "program": "our DFT code", "known_error": "In our tests on 74 crystals, 83 quadrupole couplings of various elements lay typically 10% from the measured ones, and within 25% four times in five, though small ones can be far off."}, "notes": ["The gradients are for atoms at rest. Vzz is the tensor's principal value of largest size. A coupling is the size of eQVzz/h, for the isotope's tabulated quadrupole moment Q (Stone, IAEA, INDC(NDS)-0833, 2021). A site's number counts its element's sites in the structure's order."], "caution": "Some of these results are doubtful; see the notes after them.", "structure": {"cell": {"a": 4.389, "b": 4.483, "c": 11.61}, "sites": [["Sr", "1a", 0, 0, 0], ["Sr", "1b", 0, 0.5, 0.2976], ["Sr", "1c", 0.5, 0, 0.5145], ["Sr", "1d", 0.5, 0.5, 0.7776], ["Pd", "1a", 0, 0, 0.7183], ["Pd", "1b", 0, 0.5, 0.5735], ["Pd", "1c", 0.5, 0, 0.1976], ["Ga", "1d", 0.5, 0.5, 0.0943]], "relaxed_in": "r²SCAN", "starting_structure": "a calculated one from the Alexandria database"}, "values": {"sites": {"Sr1": {"Vzz_1e21_V_per_m2": -1.53, "asymmetry": 0.42, "isotope": "87Sr", "quadrupole_coupling_size_MHz": 11.3, "highest_NQR_line_MHz": 1.85}, "Sr2": {"Vzz_1e21_V_per_m2": 4.21, "asymmetry": 0.23, "isotope": "87Sr", "quadrupole_coupling_size_MHz": 31.1, "highest_NQR_line_MHz": 5.15}, "Sr3": {"Vzz_1e21_V_per_m2": -4.67, "asymmetry": 0.84, "isotope": "87Sr", "quadrupole_coupling_size_MHz": 34.5, "highest_NQR_line_MHz": 5.4}, "Sr4": {"Vzz_1e21_V_per_m2": -3.82, "asymmetry": 0.93, "isotope": "87Sr", "quadrupole_coupling_size_MHz": 28.2, "highest_NQR_line_MHz": 4.35}, "Pd1": {"Vzz_1e21_V_per_m2": 6.87, "asymmetry": 0.3, "isotope": "105Pd", "quadrupole_coupling_size_MHz": 110, "highest_NQR_line_MHz": 32.3}, "Pd2": {"Vzz_1e21_V_per_m2": 6.87, "asymmetry": 0.39, "isotope": "105Pd", "quadrupole_coupling_size_MHz": 110, "highest_NQR_line_MHz": 32.0}, "Pd3": {"Vzz_1e21_V_per_m2": -8.16, "asymmetry": 0.34, "isotope": "105Pd", "quadrupole_coupling_size_MHz": 130, "highest_NQR_line_MHz": 38.2}, "Ga": {"Vzz_1e21_V_per_m2": 5.81, "asymmetry": 0.2, "Vzz_axis": "along a", "isotope": "69Ga", "quadrupole_coupling_size_MHz": 24.0, "highest_NQR_line_MHz": 12.1}}}, "ground_state": {"method": "r²SCAN", "program": "our DFT code", "energy_above_hull_meV_per_atom": 33, "magnetic_order": "none"}, "notes_on_the_results": {"notes": ["By Löwdin's projections, Ga's p orbital along the axis of Vzz holds 0.74 electrons, and the two across it 0.81 each on average. These counts move charge from anions to cations, so they compare only between sites with like neighbours, and to about 0.03 electron. In our tests an imbalance of under 0.2 electron followed the gradient poorly.", "The gradient at Pd1, Pd2 and Pd3 is what is left of large parts that cancel. In our repeats of gradients over 0.3 × 10²¹ V/m² that passed our other checks, our DFT code's and VASP's sizes differed by over a quarter at 3 of 36 sites of Pd and 12 of 55 of Pt.", "At Sr1, Sr2, Sr3, Sr4, Pd1, Pd2 and Pd3, a coarser mesh of k-points may change the gradient by up to a quarter, or by 0.04 × 10²¹ V/m² where it is small.", "Where the asymmetry is near 1, Vzz's sign and axis say little."]}, "run_times": {"this_property": ["Our DFT code, r²SCAN single point with electric field gradients, 2 runs (8 atoms): 23 s (800 k-points) and 38 s (1,690 k-points) on 16 vCPUs (AMD EPYC).", "Our DFT code, r²SCAN single point (8 atoms, 384 k-points): 59 s on 4 vCPUs (AMD EPYC).", "Together these used 20 vCPU-minutes."]}}